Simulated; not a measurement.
{"formula": "Sr2Mn3Bi2O2", "space_group": "I4/mmm", "property": "magnetic moments under pressure", "method": {"name": "r²SCAN, from cells of slightly less and more volume with the shape and atoms relaxed, at 0 K", "program": "dft", "known_error": "In our tests of r²SCAN on three strongly magnetic metals, the net moment's fall with pressure was within 12% of the measured one in two of them, but three times too small in YFe₂, and in 29 crystals whose d ln m/d ln V was 1 or more, another meta-GGA found no magnetic order in half, and typically differed by a factor of two in the rest."}, "notes": ["r²SCAN can give V, Cr or Mn moments that are too large, or that the real metal lacks, and may then make it far too soft. In one test, on ten metals in which a third or more of the atoms were of those elements and had at least 1 μB, three bulk moduli were 24 to 43% below the measured ones, and the rest within 18%.", "The values leave out spin–orbit coupling.", "The remaining notes are on the crystal's structure and ground state.", "r²SCAN can give a metal moments that are too large, or that the real one lacks, and can choose the wrong order.", "r²SCAN's large moments on Mn made several metals' volumes over 5% too large in our tests."], "caution": "The crystal's structure or ground state is in some doubt; see the notes after the results.", "values": {"log_moment_slope_with_log_volume": 0.31, "hydrostatic_bulk_modulus_GPa": 52.8}, "structure": {"cell": {"a": 4.264, "c": 20.61}, "sites": [["Sr", "4e", 0, 0, 0.4226], ["Mn", "2a", 0, 0, 0], ["Mn", "4d", 0, 0.5, 0.25], ["Bi", "4e", 0, 0, 0.1623], ["O", "4c", 0, 0.5, 0]], "relaxed_in": "r²SCAN", "starting_structure": "a calculated one from the Materials Project"}, "ground_state": {"method": "r²SCAN", "program": "dft", "energy_above_hull_meV_per_atom": 4, "magnetic_order": "antiferromagnetic"}, "notes_on_the_results": {"notes": ["With 2% less and more volume (steps of 0.02 in ln V), and the shape and atoms relaxed, in the same magnetic order, the pressure changes by +1.09 and −1.02 GPa, which is a bulk modulus of 52.8 GPa. Each 1% of volume changes a by 0.26% and c by 0.49%.", "The integral of the spin density's size, which is 1.54 μB per atom, changes by −0.65% when squeezed and by +0.59% when stretched, so d ln m/d ln V is 0.31.", "The remaining notes are on the crystal's structure and ground state.", "In its magnetic order, a distortion strains the crystal by up to 0.3%, which is averaged out in the structure that is given.", "The ground state's bands, in r²SCAN, touch or overlap only slightly, and that functional can close a real gap."]}, "run_times": {"this_property": ["r²SCAN relaxation in a fixed cell, 6 runs (18 atoms, 252 k-points, spin-polarised): from 31 s (2 steps) to 55 s (4 steps) on 16 vCPUs (AMD EPYC), summing to 4.2 min."]}}